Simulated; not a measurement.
{"series": "Knocking atoms off TiN(111), with a full layer of O in the places of the next N, along the normal", "what_changes": "the kicked atoms", "about": "These values are gathered from the members' own records, and the series may have further members that aren't given here. A pair of members is compared in the methods that have both. The methods disagree on it if two put it in opposite orders, each by more than any stated margin, and it's otherwise too close to tell if one is within that margin. Signs are counted likewise. A percentage is null where the mean size is within the margin. Agreement between methods doesn't show that they're right.", "quantities": [{"quantity": "the least kick that takes it off, in eV", "methods_and_checks": ["Molecular dynamics in r²SCAN in VASP, on few k-points, with each threshold found to within 3%. Where surfaces are compared, each has one site, chosen for its few bonds to the host, and beside a foreign atom if any is. It needn't be the easiest site. A group's atoms all get the same velocity, and the threshold for a recoil of just one of them could be quite different. A sample was searched again in other functionals. Three thresholds in r²SCAN were checked against electron-beam damage. A threshold's largest part is the energy to free an atom, which was checked by 24 elements' cohesive energies, without zero-point or spin–orbit terms. In r²SCAN those are a mean of 0.36 eV (6%) off, and the differences between elements 0.51 eV (25%), of which 94% have the right sign. The three thresholds meet the marks that were set beforehand, and those differences miss theirs, of 20%. Neither check has a surface of this sort, so it's unchecked."], "members": [{"member": "N from atom 60, with 6 bonds to Ti", "note": "It probably has to squeeze past another atom.", "r²SCAN": 17.8}, {"member": "O from atom 84, with 3 bonds to Ti", "r²SCAN": 8.76}, {"member": "Ti from atom 72, with 6 bonds to N and O", "note": "The search was stopped unfinished, for want of computing time. A kick of 13.21 eV took the Ti off, as Ti. The threshold may be much lower. It probably has to squeeze past another atom."}, {"member": "TiO from atom 72, with 7 bonds to N, O and Ti", "note": "It probably has to squeeze past another atom. Its own record lists doubts.", "r²SCAN": 12.2}, {"member": "TiO₃ from atom 72, with 9 bonds to N and Ti", "note": "The search was stopped unfinished, for want of computing time. A kick of 23.18 eV took the Ti off, as TiO₂. The threshold may be much lower. Its own record lists doubts."}]}, {"quantity": "the frozen removal energy, in eV", "methods_and_checks": ["In VASP, on few k-points. The energy to take the kicked atoms far away with every atom frozen, theirs and the slab's, as single points on the r²SCAN structure. The slab and the free atoms are each neutral, and each the lowest that a few starting spins led to. The other methods start from r²SCAN's electronic states, and only rVV10 has long-range dispersion. Nothing relaxes, so it's more than a desorption energy. It can't be measured."], "members": [{"member": "N from atom 60, with 6 bonds to Ti", "r²SCAN": 8.16, "r²SCAN+rVV10": 8.33, "PBEsol": 8.66, "RPBE": 7.43}, {"member": "O from atom 84, with 3 bonds to Ti", "r²SCAN": 8.16, "r²SCAN+rVV10": 8.28, "PBEsol": 8.52, "RPBE": 7.48}, {"member": "Ti from atom 72, with 6 bonds to N and O", "r²SCAN": 10.98, "r²SCAN+rVV10": 11.3, "PBEsol": 12.3, "RPBE": 10.1}, {"member": "TiO from atom 72, with 7 bonds to N, O and Ti", "note": "Its own record lists doubts.", "r²SCAN": 12.03, "r²SCAN+rVV10": 12.46, "PBEsol": 12.6, "RPBE": 10.13}, {"member": "TiO₃ from atom 72, with 9 bonds to N and Ti", "note": "Its own record lists doubts.", "r²SCAN": 17.26, "r²SCAN+rVV10": 17.87, "PBEsol": 17.19, "RPBE": 14.12}], "agreement": {"margin": 0.1, "all methods": {"on_each_member's_sign": {"agree": 5, "disagree": 0}, "on_each_pair's_order": {"agree": 8, "disagree": 0, "too_close_to_tell": 2}}, "r²SCAN+rVV10 against r²SCAN": {"on_each_member's_sign": {"agree": 5, "disagree": 0}, "on_each_pair's_order": {"agree": 9, "disagree": 0, "too_close_to_tell": 1}, "mean_difference": 0.33, "mean_absolute_difference_as_percent_of_the_mean_size": 2.9, "mean_absolute_difference_in_changes_between_members_as_percent_of_their_mean_size": 5.6}, "PBEsol against r²SCAN": {"on_each_member's_sign": {"agree": 5, "disagree": 0}, "on_each_pair's_order": {"agree": 9, "disagree": 0, "too_close_to_tell": 1}, "mean_difference": 0.536, "mean_absolute_difference_as_percent_of_the_mean_size": 5.0, "mean_absolute_difference_in_changes_between_members_as_percent_of_their_mean_size": 13.5}, "RPBE against r²SCAN": {"on_each_member's_sign": {"agree": 5, "disagree": 0}, "on_each_pair's_order": {"agree": 8, "disagree": 0, "too_close_to_tell": 2}, "mean_difference": -1.47, "mean_absolute_difference_as_percent_of_the_mean_size": 13.0, "mean_absolute_difference_in_changes_between_members_as_percent_of_their_mean_size": 27.6}}}]}